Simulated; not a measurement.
{"material": "amorphous SiO₂/largely crystalline HfO₂ with an oxide layer of 75% Na and 25% Ta", "family": "dipole layers between amorphous silica and largely crystalline hafnia", "design": {"dopant": "Na", "codopant": "Ta", "share": 25}, "added_cations_1e14_per_cm2": {"Na": 5.44, "Ta": 1.81}, "method": "Learned potentials made this structure. NEP89 quenched the two films, and PET-MAD relaxed them, and then, with every mass set to 25 u, melted the middle of the stack at 5000 K, held it at 3200 K for 4.5 ps, cooled it to 1400 K in 9 ps and then to 100 K, and relaxed it. r²SCAN at 500 eV (PAW, Γ point, dipole correction) then relaxed it for up to 12 steps, towards 0.12 eV/Å. Atoms tagged 0 stayed where the potentials put them, and those tagged 2 moved as one body. The undoped stacks' and crystalline oxides' values were calculated beforehand in the DFT code, with the same PAW files. A threshold shift is the vacuum step of a blank, which is the same stack with a layer of HfO₂, less this stack's.", "check_against_measurements": "This method missed its check: for six elements, differences between mean shifts were 0.32 V off, where 0.25 was allowed and predicting no change gives 0.44. That supports a large change's direction, and not its size. The other quantities are unchecked. No measured shift was compared for Na.", "limits": "There is no silicon channel, gate metal or fixed charge, and the layer was put at the interface by hand. The potentials have no explicit long-range electrostatics. PET-MAD's energies favour large dipoles more than r²SCAN's do, so it probably exaggerates differences between layers. The slab's free faces can set its gap. The melt's height is fixed by an assumed volume for each oxide, which the added thickness mostly repeats.", "note": "This is one small glass. Its step scatters from glass to glass by 0.6 to 1.2 V, depending on the layer, so only the mean of many is a prediction. A state's shares are as the DFT code divides it among the atoms, and another division would give other shares.", "zero_of_the_shifts": "The blank only adds HfO₂ to HfO₂, which should shift nothing, yet its vacuum step lies 0.26 ± 0.05 V from that of the stack with no layer, for an unknown cause. So the zero of these shifts is unsure by about that much, and those from the blank were mostly more negative than the measured ones.", "threshold_shift_of_all_cells_V": {"mean": -1.334, "standard_error": 0.088, "cells": 127, "mean_from_the_stack_with_no_layer": -1.066}, "r2SCAN": {"vacuum_step_hafnia_less_silica_eV": -0.487, "slab_gap_eV": 4.166, "highest_filled_state_shares": {"O": 0.95, "Si": 0.01, "Hf": 0.02, "Na": 0.0, "Ta": 0.01}, "lowest_empty_state_shares": {"O": 0.36, "Si": 0.0, "Hf": 0.14, "Na": 0.0, "Ta": 0.5}, "threshold_shift_V": -1.057, "largest_force_left_eV_per_angstrom": 0.1, "dopants": {"Na": {"effective_coordination_number": 4.33, "oxygen_bond_angstrom": 2.399, "share_of_its_oxygens_on_Si": 0.73, "share_of_its_oxygens_on_Hf": 0.42}, "Ta": {"effective_coordination_number": 5.16, "oxygen_bond_angstrom": 1.948, "share_of_its_oxygens_on_Si": 0.18, "share_of_its_oxygens_on_Hf": 0.82}}, "Si_O_Si_bridges": 44, "oxygens_on_one_Si": 9, "O_O_bonds": 0}, "structure_from_the_learned_potentials": {"cell_angstrom": [10.5, 10.5, 28.0], "elements": "O Si Si Si O O O Si O O O O O O O Si O O Si Si O O Si O O Si O O Si O Si O Si O Si O O O Si O O O O O Si Si O O O Si O O O O Si O O Si O O O O O Si O Si O Si Si Si O O O O O Hf O Hf O O Hf Hf Hf Hf Hf O O O Hf O O O O Hf O Hf O O O O O O O O O O O O O Hf O Hf Hf O Hf Hf O O O O Hf Hf O O O Hf O O Hf O Hf Hf Hf O O O Hf O O O O Hf O O O Na O O O O O Ta Na O Na Na Na O Ta Na", "tags": "1110101001101010110001001000111010000111111011110110101010000101001110101111211111112121212222212212122212221221222111112111222111222211221221211111111111111111", "positions_angstrom": [[7.363, 9.352, 11.282], [6.246, 8.642, 10.28], [8.604, 8.56, 12.042], [6.634, 8.382, 7.347], [3.095, 2.402, 13.458], [3.826, 2.789, 8.662], [7.19, 6.858, 15.167], [9.465, 2.589, 8.114], [0.504, 2.255, 7.65], [6.445, 3.093, 13.136], [8.584, 5.925, 9.631], [0.215, 10.23, 7.608], [3.151, 4.934, 17.466], [9.564, 5.928, 5.927], [4.766, 9.026, 10.596], [0.152, 10.073, 5.972], [0.468, 3.467, 11.451], [3.426, 10.175, 12.993], [8.408, 1.641, 5.678], [4.251, 2.934, 7.122], [5.741, 6.997, 7.348], [1.19, 1.078, 12.251], [5.97, 5.375, 7.269], [7.142, 5.053, 6.206], [7.186, 4.664, 11.25], [5.689, 0.572, 5.94], [8.088, 7.968, 6.803], [10.138, 7.206, 8.237], [0.079, 1.844, 10.951], [2.112, 5.616, 12.366], [7.08, 5.604, 9.96], [8.391, 1.663, 7.312], [3.701, 3.15, 10.28], [6.766, 9.087, 8.789], [2.854, 0.858, 5.985], [1.548, 0.157, 5.313], [4.211, 0.313, 5.27], [1.126, 0.999, 9.833], [9.879, 6.833, 9.778], [6.272, 6.968, 10.305], [4.784, 3.994, 11.151], [0.271, 4.647, 17.189], [2.506, 4.22, 10.175], [4.683, 4.481, 6.822], [3.189, 3.2, 14.879], [2.411, 6.005, 13.946], [5.697, 5.75, 13.075], [9.483, 2.359, 9.702], [3.076, 2.492, 6.06], [3.966, 9.026, 14.116], [0.591, 5.945, 10.349], [6.43, 4.784, 8.705], [9.388, 9.399, 13.16], [9.149, 4.119, 7.718], [5.956, 4.306, 12.279], [2.651, 0.53, 7.596], [9.597, 8.023, 10.844], [9.586, 7.378, 6.704], [9.504, 0.503, 5.279], [8.792, 3.213, 5.279], [6.974, 1.133, 5.089], [3.506, 1.7, 11.06], [6.045, 9.573, 6.434], [2.796, 1.139, 12.509], [5.433, 1.809, 6.976], [8.686, 4.574, 6.224], [7.794, 7.316, 12.724], [6.522, 7.063, 13.743], [1.36, 4.781, 11.146], [1.196, 0.878, 8.229], [8.308, 4.831, 18.472], [10.424, 8.464, 5.807], [8.273, 2.394, 19.223], [3.088, 7.401, 17.434], [1.748, 3.106, 15.645], [6.542, 3.587, 18.734], [9.998, 1.014, 21.096], [2.956, 3.337, 18.788], [8.213, 10.139, 18.899], [8.202, 7.621, 19.093], [6.5, 9.013, 18.693], [10.001, 3.598, 18.797], [9.878, 8.846, 18.658], [7.973, 6.272, 17.043], [6.498, 4.792, 22.484], [4.934, 5.012, 19.329], [4.75, 8.744, 22.849], [6.568, 10.162, 16.951], [4.75, 7.376, 21.378], [9.982, 7.243, 17.234], [2.994, 3.542, 20.899], [6.498, 6.26, 21.09], [10.002, 3.542, 20.902], [9.998, 4.791, 22.487], [2.996, 1.013, 21.093], [8.216, 0.894, 17.152], [4.745, 3.495, 22.849], [1.251, 8.741, 22.85], [1.173, 2.319, 19.179], [9.997, 6.261, 21.094], [4.731, 7.622, 19.32], [1.25, 3.494, 22.861], [1.247, 0.684, 22.911], [8.248, 0.688, 22.91], [2.978, 1.608, 17.494], [8.244, 5.939, 22.908], [6.505, 3.54, 20.901], [4.749, 0.686, 22.903], [4.769, 2.464, 19.226], [4.749, 2.126, 21.378], [6.506, 8.79, 20.895], [3.012, 8.927, 18.817], [1.248, 7.376, 21.376], [1.247, 5.938, 22.908], [8.249, 7.378, 21.376], [1.059, 1.013, 16.967], [6.534, 2.192, 17.217], [8.764, 4.868, 15.633], [9.929, 2.296, 17.082], [1.188, 7.65, 19.273], [9.998, 10.038, 22.482], [4.831, 0.88, 16.817], [1.29, 4.887, 19.33], [9.332, 1.384, 11.925], [3.0, 6.262, 21.094], [6.5, 10.041, 22.48], [10.0, 8.79, 20.894], [4.103, 9.874, 15.488], [1.386, 6.179, 17.869], [6.246, 7.415, 17.441], [1.247, 2.129, 21.385], [8.25, 2.13, 21.383], [2.997, 10.037, 22.48], [8.253, 3.496, 22.86], [9.852, 10.09, 17.047], [2.968, 7.586, 14.034], [2.997, 4.79, 22.485], [6.502, 1.012, 21.091], [4.602, 10.099, 18.513], [4.75, 5.938, 22.911], [8.252, 8.744, 22.852], [9.954, 0.833, 13.84], [2.997, 8.789, 20.894], [0.963, 0.392, 15.094], [8.431, 0.902, 15.103], [6.989, 0.977, 12.432], [6.12, 4.976, 17.116], [5.397, 8.309, 13.647], [1.425, 10.004, 18.338], [3.393, 4.829, 14.513], [10.046, 2.921, 14.077], [10.482, 4.19, 15.344], [4.065, 7.041, 11.47], [4.463, 2.551, 15.605], [3.869, 0.091, 9.485], [8.767, 3.597, 12.349], [10.081, 8.519, 15.263], [0.963, 5.792, 14.711], [4.735, 6.149, 17.91], [6.58, 3.563, 15.312]]}, "structure_after_r2SCAN": {"cell_angstrom": [10.5, 10.5, 28.0], "elements": "O Si Si Si O O O Si O O O O O O O Si O O Si Si O O Si O O Si O O Si O Si O Si O Si O O O Si O O O O O Si Si O O O Si O O O O Si O O Si O O O O O Si O Si O Si Si Si O O O O O Hf O Hf O O Hf Hf Hf Hf Hf O O O Hf O O O O Hf O Hf O O O O O O O O O O O O O Hf O Hf Hf O Hf Hf O O O O Hf Hf O O O Hf O O Hf O Hf Hf Hf O O O Hf O O O O Hf O O O Na O O O O O Ta Na O Na Na Na O Ta Na", "tags": "1110101001101010110001001000111010000111111011110110101010000101001110101111211111112121212222212212122212221221222111112111222111222211221221211111111111111111", "positions_angstrom": [[7.2, 9.25, 11.306], [6.116, 8.623, 10.234], [8.445, 8.402, 11.97], [6.634, 8.382, 7.347], [3.23, 2.29, 13.28], [3.826, 2.789, 8.662], [7.061, 6.891, 15.086], [9.465, 2.589, 8.114], [0.504, 2.255, 7.65], [6.193, 2.874, 12.935], [8.409, 6.016, 9.562], [0.215, 10.23, 7.608], [2.584, 4.326, 17.157], [9.564, 5.928, 5.927], [4.636, 9.082, 10.416], [0.152, 10.073, 5.972], [0.266, 3.328, 11.565], [3.375, 10.049, 12.854], [8.408, 1.641, 5.678], [4.251, 2.934, 7.122], [5.741, 6.997, 7.348], [1.178, 1.021, 12.215], [5.97, 5.375, 7.269], [7.142, 5.053, 6.206], [7.043, 4.641, 11.247], [5.689, 0.572, 5.94], [8.088, 7.968, 6.803], [10.138, 7.206, 8.237], [0.06, 1.681, 10.965], [1.899, 5.455, 12.316], [6.951, 5.622, 9.99], [8.391, 1.663, 7.312], [3.58, 3.087, 10.265], [6.766, 9.087, 8.789], [2.854, 0.858, 5.985], [1.548, 0.157, 5.313], [4.211, 0.313, 5.27], [1.098, 0.952, 9.816], [9.785, 6.775, 9.743], [6.066, 6.95, 10.284], [4.594, 4.045, 11.09], [-0.226, 3.882, 16.781], [2.257, 3.981, 10.152], [4.683, 4.481, 6.822], [2.936, 3.071, 14.694], [2.18, 5.866, 13.886], [5.56, 5.591, 13.121], [9.461, 2.335, 9.698], [3.076, 2.492, 6.06], [3.729, 8.841, 13.988], [0.394, 5.76, 10.297], [6.43, 4.784, 8.705], [9.252, 9.101, 13.143], [9.149, 4.119, 7.718], [5.785, 4.212, 12.228], [2.651, 0.53, 7.596], [9.511, 7.956, 10.81], [9.586, 7.378, 6.704], [9.504, 0.503, 5.279], [8.792, 3.213, 5.279], [6.974, 1.133, 5.089], [3.506, 1.584, 10.936], [6.045, 9.573, 6.434], [2.778, 1.031, 12.375], [5.433, 1.809, 6.976], [8.686, 4.574, 6.224], [7.615, 7.142, 12.609], [6.355, 6.951, 13.662], [1.145, 4.605, 11.132], [1.196, 0.878, 8.229], [7.819, 4.188, 18.153], [10.424, 8.464, 5.807], [7.692, 1.769, 19.0], [2.537, 6.792, 17.085], [1.342, 3.037, 14.922], [6.062, 3.004, 18.447], [9.436, 0.298, 20.801], [2.395, 2.763, 18.501], [7.692, 9.444, 18.629], [7.619, 6.934, 18.753], [5.905, 8.418, 18.423], [9.444, 2.95, 18.508], [9.36, 8.176, 18.39], [7.448, 5.804, 16.849], [5.936, 4.077, 22.19], [4.34, 4.293, 18.964], [4.187, 8.029, 22.554], [5.952, 9.669, 16.799], [4.187, 6.661, 21.084], [9.509, 6.591, 17.027], [2.431, 2.826, 20.604], [5.935, 5.544, 20.795], [9.439, 2.826, 20.607], [9.435, 4.075, 22.192], [2.433, 0.297, 20.798], [7.691, 0.221, 16.88], [4.182, 2.779, 22.554], [0.688, 8.025, 22.556], [0.634, 1.652, 18.93], [9.434, 5.545, 20.799], [4.133, 6.906, 19.028], [0.687, 2.778, 22.566], [0.684, -0.032, 22.616], [7.685, -0.028, 22.615], [2.33, 1.119, 17.198], [7.682, 5.223, 22.613], [5.942, 2.824, 20.606], [4.186, -0.03, 22.608], [4.254, 1.736, 18.795], [4.186, 1.41, 21.083], [5.943, 8.074, 20.601], [2.468, 8.237, 18.544], [0.685, 6.66, 21.081], [0.684, 5.222, 22.614], [7.686, 6.662, 21.082], [0.467, 0.342, 16.953], [6.143, 1.682, 16.92], [8.373, 4.699, 15.299], [9.342, 1.532, 17.025], [0.687, 6.926, 18.988], [9.435, 9.322, 22.187], [4.309, 0.555, 16.814], [0.715, 4.21, 18.954], [9.317, 0.987, 11.76], [2.437, 5.546, 20.799], [5.938, 9.325, 22.186], [9.438, 8.074, 20.6], [3.69, 9.627, 15.374], [0.832, 5.546, 17.499], [5.609, 6.879, 17.129], [0.685, 1.413, 21.09], [7.687, 1.414, 21.088], [2.434, 9.322, 22.186], [7.69, 2.78, 22.565], [9.323, 9.373, 16.739], [2.761, 7.432, 13.845], [2.434, 4.074, 22.19], [5.939, 0.296, 20.796], [4.005, 9.471, 18.337], [4.187, 5.222, 22.616], [7.689, 8.028, 22.557], [9.599, 0.53, 13.765], [2.435, 8.073, 20.599], [0.556, 0.112, 15.011], [7.893, 0.415, 14.837], [6.248, 0.502, 13.053], [5.675, 4.469, 16.827], [5.209, 8.181, 13.542], [0.82, 9.32, 18.251], [3.219, 4.736, 14.469], [9.376, 2.602, 13.939], [10.081, 3.984, 14.913], [3.774, 7.16, 11.331], [3.985, 2.336, 15.673], [4.313, 0.328, 9.193], [8.329, 2.977, 11.86], [9.399, 7.776, 14.974], [0.713, 5.699, 14.646], [4.179, 5.518, 17.577], [6.433, 3.056, 15.109]]}, "run_times": ["melt and quench of 2 cells with the learned potential PET-MAD, 64 runs (160 atoms): 1,994 to 6,026 s each on 4 vCPUs (AMD EPYC, Intel Xeon).", "r²SCAN relaxation, 127 runs (160 atoms): 106 to 1,113 s each on 16 vCPUs (AMD EPYC, Intel Xeon).", "HSE06 single point, 4 runs (160 atoms): 590 to 739 s each on 16 vCPUs (AMD EPYC, Intel Xeon)."]}